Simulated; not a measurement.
{"formula": "Na2SrNpBr8", "space_group": "P2/m", "property": "effective masses", "method": {"name": "r²SCAN+rVV10 without spin–orbit coupling or phonons, as the bare bands' conductivity masses, averaged over each edge's carriers at 300 K", "program": "The DFT code and BoltzTraP2 26.3.1"}, "notes": ["A carrier's mass is the harmonic mean over directions.", "The distance to the next band is the least at one k-point, among the states within 0.1 eV of the edge.", "A density-of-states mass is that of one band with both spins which would hold as many carriers.", "The moments are held in their order, which a real crystal may have lost at 300 K. Another order, even of nearly the same energy, can halve or double a heavy mass.", "Values are capped at 50 mₑ. A heavier mass is only rough, and the interpolation's noise can make it far too light.", "In reality an actinide's 5f bands are much changed by spin–orbit coupling and by correlation, which are left out, so the figures for any edge that is made of them are only a rough guide.", "Coordinates of k are in the reciprocal axes of the conventional cell.", "The remaining notes are on the crystal's structure and ground state.", "A partly filled 5f shell has several states in r²SCAN, and a calculation can end in one that is up to 0.1 eV per atom above the lowest, with another gap and another ranking of the magnetic orders.", "The ground state's moments on neptunium are the spins alone, without the orbital moments that spin–orbit coupling brings. The real moments on neptunium, and their order, may be quite different, or they may vanish.", "r²SCAN puts the filled 5f levels of neptunium too high and the empty ones too low, so the real gap may be much wider than r²SCAN's, as it was by 1.5 to 2 eV in our tests of three dioxides.", "r²SCAN+rVV10 can choose the wrong magnetic order, or give one to a crystal that really has none."], "caution": "Some of these results are doubtful; see the notes after them.", "values": {"electron_mass_mₑ": 22, "electron_masses_by_direction_mₑ": {"at 15° from [101]": 14, "along b": 20, "at 11° from [10−1]": "over 50"}, "electron_density_of_states_mass_mₑ": 8.3, "effective_density_of_conduction_states_at_300_K_per_cm3": 6e+20, "conduction_bottom_at": "zone-boundary point k = (0, 0.5, 0)", "distance_to_the_next_conduction_band_of_its_spin_eV": 0.0, "distance_to_the_conduction_bottom_of_the_other_spin_eV": 0.82, "hole_mass_mₑ": 6.8, "hole_masses_by_direction_mₑ": {"at 8° from [101]": 3.6, "at 5° from [10−1]": 7.7, "along b": 34}, "hole_density_of_states_mass_mₑ": 4.3, "effective_density_of_valence_states_at_300_K_per_cm3": 2.3e+20, "valence_top_at": "Γ", "distance_to_the_next_valence_band_of_its_spin_eV": 0.11, "distance_to_the_valence_top_of_the_other_spin_eV": 0.04}, "structure": {"cell": {"a": 6.536, "b": 8.811, "c": 6.976, "beta": 91.8}, "sites": [["Na", "2i", 0, 0.241, 0], ["Sr", "1g", 0.5, 0, 0.5], ["Np", "1h", 0.5, 0.5, 0.5], ["Br", "2m", 0.2378, 0, 0.1547], ["Br", "2n", 0.2559, 0.5, 0.1702], ["Br", "4o", 0.2572, 0.2752, 0.6549]], "relaxed_in": "r²SCAN+rVV10", "starting_structure": "a calculated one from the Alexandria database"}, "ground_state": {"method": "r²SCAN+rVV10", "program": "dft", "energy_above_hull_meV_per_atom": 59, "magnetic_order": "ferromagnetic", "kind_of_order_is_decided_in_this_method": false}, "notes_on_the_results": {"notes": ["Electrons, whose edge lies at the zone-boundary point k = (0, 0.5, 0): 14.5 mₑ at 15° from [101], 20.4 along b and 53 at 11° from [10−1], with a harmonic mean of 22.0. Their density-of-states mass, that of one band with both spins which would hold as many carriers as all their valleys do, is 8.30 mₑ. At the edge's own wavevector, the next band of its spin lies 0.07 eV higher. Among the states within 0.1 eV of the edge, that vertical distance falls to zero. The other spin's edge lies about 0.82 eV higher.", "HSE06 puts the conduction bottom at zone-boundary point k = (0, 0, 0.5), so the electrons' masses may differ from these.", "The gap of these bands, 1.15 eV, is well under HSE06's, 2.30, so their edges may be other states than the real ones, or have other shapes.", "The remaining notes are on the crystal's structure and ground state.", "The magnetic order is undecided, since the lowest states are too close to rank with confidence.", "The gap depends on the order: in r²SCAN+rVV10 and on the same k-points, another state, with opposed spins and no net moment, has a gap that is 0.06 eV wider."], "on_the_method": {"known_error": "We have no test on magnets or on bands as narrow as its electrons' and holes', whose masses depend strongly on the functional, and whose real carriers often hop as small polarons."}}, "run_times": {"this_property": ["r²SCAN+rVV10 single point with band energies, 5 runs (12 atoms, 108 k-points, spin-polarised): from 95 s (bands at 48 k-points) to 4.0 min (bands at 284 k-points) on 16 vCPUs, summing to 11 min.", "BoltzTraP2, band interpolation and Boltzmann transport (12 atoms, 11 bands, 381 irreducible k-points): 6 s on 4 vCPUs (Intel Xeon).", "Together these used 3.0 vCPU-hours."]}}